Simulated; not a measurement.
{"formula": "As2O2Cl6", "space_group": "P2_1/c", "property": "band gap under pressure", "method": {"name": "r²SCAN+rVV10, from cells of slightly less and more volume with the shape and atoms relaxed, at 0 K", "program": "dft", "known_error": "In our tests of r²SCAN on nine mostly stiff crystals without moments, the gap's dE/d ln V was on average 1.0 eV from the measured one and its dE/dP 7 meV per GPa, though a soft crystal's error per GPa can be many times that."}, "notes": ["Its molecules, chains or layers are only weakly bound to one another, so the modulus, and any slope per GPa, is rough.", "The remaining notes are on the crystal's structure and ground state.", "In a crystal of molecules, the gap in r²SCAN+rVV10 was typically 35 to 45% narrower than by G₀W₀ in our tests."], "caution": "Some of these results are doubtful; see the notes after them.", "values": {"gap_slope_with_pressure_meV_per_GPa": -0.6, "gap_slope_with_log_volume_eV": 0.01, "least_direct_gap_slope_with_log_volume_eV": 0.59, "hydrostatic_bulk_modulus_GPa": 11.3}, "structure": {"cell": {"a": 8.041, "b": 6.065, "c": 10.181, "beta": 112.21}, "sites": [["As", "4e", 0.1602, 0.0597, 0.4884], ["O", "4e", 0.0211, 0.6925, 0.9938], ["Cl", "4e", 0.1552, 0.5407, 0.7866], ["Cl", "4e", 0.2963, 0.1242, 0.9901], ["Cl", "4e", 0.3819, 0.5724, 0.1625]], "relaxed_in": "r²SCAN+rVV10", "starting_structure": "a calculated one from the Materials Project"}, "ground_state": {"method": "r²SCAN+rVV10", "program": "dft", "energy_above_hull_meV_per_atom": 0, "band_gap_eV": 3.04, "magnetic_order": "none"}, "notes_on_the_results": {"notes": ["With 2% less and more volume (steps of 0.02 in ln V), and the shape and atoms relaxed, the pressure changes by +0.25 and −0.20 GPa, which is a bulk modulus of 11.3 GPa. Each 1% of volume changes a by 0.28%, b by 0.44% and c by 0.30%, and the angles too.", "The r²SCAN+rVV10 gap changes by +1 meV when squeezed and by +1 meV when stretched, so dE/d ln V is 0.01 eV and dE/dP is −0.6 meV per GPa. The two sides differ, so that slope is rough.", "The least direct gap changes by −12 meV when squeezed and by +12 meV when stretched, so its dE/d ln V is 0.59 eV and its dE/dP is −52.6 meV per GPa.", "A slope of under 1 eV in the volume is within the method's error, so even its sign is unsure.", "The remaining notes are on the crystal's structure and ground state.", "Learned potentials relaxed some other structures of this formula and put them higher, and DFT didn't calculate them, so one may still be lower."]}, "run_times": {"this_property": ["r²SCAN+rVV10 relaxation in a fixed cell, 9 runs (20 atoms, 100 k-points): from 11 s (3 steps) to 60 s (5 steps) on 16 vCPUs, summing to 4.5 min.", "r²SCAN+rVV10 single point with band energies, 3 runs (20 atoms, 24 k-points, bands at 46 k-points): 7 to 16 s each on 16 vCPUs, summing to 34 s.", "Together these used 82 vCPU-minutes."]}}